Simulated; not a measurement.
{"formula": "Sc10Sn3Sb3", "space_group": "P-62m", "property": "plasma frequency and Fermi velocity", "method": {"name": "r²SCAN", "program": "The DFT code and BoltzTraP2 26.3.1", "known_error": "In our tests on 28 metals, its plasma frequencies missed the measured ones by 13% in the median and were mostly too high, most of all in the magnets Fe and FeSn, at 1.7 and 2.6 times the measured."}, "notes": ["BoltzTraP2 interpolated the bands from 189 irreducible k-points. The sums over the Fermi surface are at 300 K, without spin–orbit coupling. The plasma frequency is Drude's, unscreened. All electrons are taken to have one mean free path λ, which isn't calculated. Correlations that make electrons heavier are left out.", "These are the figures of the magnetic order that is given, and can change much with that order."], "caution": "The crystal's structure or ground state is in some doubt; see the notes after the results.", "values": {"plasma_frequency_eV": 1.96, "rms_fermi_velocity_1e5_m_per_s": 2.15, "resistivity_times_mean_free_path_1e-16_ohm_m2": 29.1, "lowest_plasma_frequency_eV": 1.95, "highest_plasma_frequency_eV": 2.0, "resistivity_times_mean_free_path_along_best_axis_1e-16_ohm_m2": 29.1, "resistivity_times_mean_free_path_along_worst_axis_1e-16_ohm_m2": 29.3}, "structure": {"cell": {"a": 8.441, "c": 5.992}, "sites": [["Sc", "3f", 0.2404, 0, 0], ["Sc", "3g", 0.759, 0, 0.5], ["Sc", "4h", "1/3", "2/3", 0.25], ["Sn", "3f", 0.6097, 0, 0], ["Sb", "3g", 0.3898, 0, 0.5]], "relaxed_in": "r²SCAN", "starting_structure": "a calculated one from the Alexandria database"}, "ground_state": {"method": "r²SCAN", "program": "dft", "energy_above_hull_meV_per_atom": 2, "magnetic_order": "antiferromagnetic"}, "notes_on_the_results": {"notes": ["The plasma frequency is 1.95 eV in the ab plane and 2.00 along c, with a root mean square of 1.96. On their own k-mesh, these sums have 0.74 states per eV and atom at the Fermi level.", "The resistivity times λ is 29.1 × 10⁻¹⁶ Ω m² in the ab plane and 29.3 along c, with a harmonic mean of 29.1.", "The remaining notes are on the crystal's structure and ground state.", "DFT often gives a metal weak moments that the real one lacks, so this one's may not be real."]}, "run_times": {"this_property": ["r²SCAN single point with band energies, 5 runs (16 atoms, 324 k-points, spin-polarised): from 45 s (bands at 40 k-points) to 2.4 min (bands at 320 k-points) on 16 vCPUs (AMD EPYC), summing to 8.2 min.", "BoltzTraP2, band interpolation and Boltzmann transport, 3 runs (16 atoms, 16 bands): from 3 s (40 irreducible k-points) to 4 s (189 irreducible k-points) on 4 vCPUs (AMD EPYC), summing to 10 s.", "Together these used 2.2 vCPU-hours."]}}